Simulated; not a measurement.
{"formula": "CaAl3", "space_group": "Pmmn", "property": "electric field gradients and quadrupole couplings", "method": {"name": "r²SCAN", "program": "dft", "known_error": "In our tests on 74 crystals, 83 quadrupole couplings of various elements lay typically 10% from the measured ones, and within 25% four times in five, though small ones can be far off."}, "notes": ["The gradients are for atoms at rest. Vzz is the tensor's principal value of largest size. A coupling is the size of eQVzz/h, for the isotope's tabulated quadrupole moment Q (Stone, IAEA, INDC(NDS)-0833, 2021). A site's number counts its element's sites in the structure's order."], "caution": "Some of these results are doubtful; see the notes after them.", "values": {"sites": {"Ca": {"Vzz_1e21_V_per_m2": -0.64, "asymmetry": 0.95, "isotope": "43Ca", "quadrupole_coupling_size_MHz": 0.631, "highest_NQR_line_MHz": 0.122}, "Al1": {"Vzz_1e21_V_per_m2": -0.24, "asymmetry": 0.98, "isotope": "27Al", "quadrupole_coupling_size_MHz": 0.853, "highest_NQR_line_MHz": 0.226}, "Al2": {"Vzz_1e21_V_per_m2": -0.8, "asymmetry": 0.89, "Vzz_axis": "at 69° to its shortest bond (to Al)", "isotope": "27Al", "quadrupole_coupling_size_MHz": 2.82, "highest_NQR_line_MHz": 0.76}}}, "structure": {"origin_choice": 2, "cell": {"a": 4.388, "b": 5.867, "c": 6.632}, "sites": [["Ca", "2a", 0.25, 0.25, 0.0837], ["Al", "2b", 0.25, 0.75, 0.2773], ["Al", "4e", 0.25, 0.508, 0.6307]], "relaxed_in": "r²SCAN", "starting_structure": "a calculated one from the Alexandria database"}, "ground_state": {"method": "r²SCAN", "program": "dft", "energy_above_hull_meV_per_atom": 56, "magnetic_order": "none"}, "notes_on_the_results": {"notes": ["At Al1, a coarser mesh of k-points changes the gradient by 6%.", "By Löwdin's projections, Al1's p orbital along the axis of Vzz holds 0.83 electrons, and the two across it 0.76 each on average; Al2's p orbital along the axis of Vzz holds 0.76 electrons, and the two across it 0.70 each on average. These counts move charge from anions to cations, so they compare only between sites with like neighbours, and to about 0.03 electron. In our tests an imbalance of under 0.2 electron followed the gradient poorly.", "At Ca, a coarser mesh of k-points may change the gradient by up to a quarter, or by 0.04 × 10²¹ V/m² where it is small.", "Where the asymmetry is near 1, Vzz's sign and axis say little.", "The remaining notes are on the crystal's structure and ground state.", "Another structure of this formula, one from Alexandria in space group P6_3/mmc, lies 44 meV per atom below the crystal."]}, "run_times": {"this_property": ["r²SCAN single point with electric field gradients, 2 runs (8 atoms): 8 s (1,080 k-points) and 16 s (2,340 k-points) on 16 vCPUs (Intel Xeon).", "r²SCAN single point (8 atoms, 480 k-points): 8 s on 4 vCPUs (AMD EPYC).", "Together these used 6.9 vCPU-minutes."]}}